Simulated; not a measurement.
{"formula": "Co2Ni3Pt2", "space_group": "C2/m", "property": "Bader charges", "method": {"name": "r²SCAN, with Bader's analysis of the density", "program": "our DFT code", "known_error": "In our tests on over 100 crystals, our DFT code's and VASP's mean charges of an element differed by 0.01 e in the median, and by about 0.3 e at most, in perchlorates, where our DFT code's match a calculation with all the electrons."}, "notes": ["A Bader charge is not an oxidation state: in a salt it's usually smaller, and in an alloy it also counts how the atoms share the space.", "Our own script averages the atoms' charges, and gives any maximum of the density on a bond between two like atoms of a non-metal or metalloid to those atoms.", "Electrons between the atoms, as in an electride, count as an atom's unless the density has a maximum there.", "The values leave out spin–orbit coupling.", "The remaining notes are on the crystal's structure and ground state.", "r²SCAN puts the magnetic metals Cr, Fe and Co too low in energy beside many of their compounds, so one that has been made can seem unstable, most of all where that element is among its competing phases.", "r²SCAN can give a metal moments that are too large, or that the real one lacks, and can choose the wrong order."], "structure": {"cell": {"a": 8.092, "b": 3.654, "c": 5.832, "beta": 99.35}, "sites": [["Co", "4i", 0.149, 0, 0.4303], ["Ni", "2a", 0, 0, 0], ["Ni", "4i", 0.2878, 0, 0.855], ["Pt", "4i", 0.4267, 0, 0.2771]], "relaxed_in": "r²SCAN", "starting_structure": "a calculated one from the Alexandria database"}, "values": {"mean_charges_e": {"Co": 0.42, "Ni": 0.19, "Pt": -0.71}, "mean_basin_volumes_Å3": {"Co": 10.1, "Ni": 10.4, "Pt": 16.8}}, "ground_state": {"method": "r²SCAN", "program": "our DFT code", "energy_above_hull_meV_per_atom": 20, "magnetic_order": "ferromagnetic"}, "run_times": {"this_property": ["Our DFT code, r²SCAN single point with Bader charges (7 atoms, 1,176 k-points, spin-polarised): 72 s on 16 vCPUs (AMD EPYC)."]}}